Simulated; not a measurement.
{"formula": "YTe3", "space_group": "Cmcm", "property": "Raman spectrum", "method": {"name": "harmonic modes at Γ, from force constants by displacements in r²SCAN+rVV10", "program": "The DFT code, with our own scripts for the modes and their symmetries", "known_error": "In our tests on 8 metals, half of 23 measured Raman lines were met within 2.1%, but three were 13 to 15% off."}, "notes": ["Only a few kinds of bond are examined in naming a mode's motion, so it may also stretch others.", "The lines' areas aren't calculated.", "The k-points can move a metal's low modes far: in our tests a denser mesh raised one by half in one metal, and made a large imaginary one real in another.", "The values leave out spin–orbit coupling."], "caution": "Some of these results are doubtful; see the notes after them.", "values": {"lines_allowed_by_symmetry": 12, "strongest_line_cm-1": null, "strongest_line_percent_of_area": null, "strongest_line_efficiency_1e-9_per_cm_per_sr": null, "total_efficiency_1e-9_per_cm_per_sr": null, "lines": [{"frequency_cm-1": 33, "symmetry": "B3g", "kinetic_energy_and_motion": "Te 94%"}, {"frequency_cm-1": 34, "symmetry": "B1g", "kinetic_energy_and_motion": "Te 93%"}, {"frequency_cm-1": 66, "symmetry": "Ag", "kinetic_energy_and_motion": "Te 90%"}, {"frequency_cm-1": 71, "symmetry": "B3g", "kinetic_energy_and_motion": "Te 50%, Y 50%"}, {"frequency_cm-1": 74, "symmetry": "B1g", "kinetic_energy_and_motion": "Te 56%, Y 44%"}, {"frequency_cm-1": 83, "symmetry": "Ag", "kinetic_energy_and_motion": "Te 100%"}, {"frequency_cm-1": 121, "symmetry": "Ag", "kinetic_energy_and_motion": "Te 99%"}, {"frequency_cm-1": 136, "symmetry": "B1g", "kinetic_energy_and_motion": "Te 56%, Y 44%; stretches Y–Te"}, {"frequency_cm-1": 137, "symmetry": "B3g", "kinetic_energy_and_motion": "Te 57%, Y 43%; stretches Y–Te"}, {"frequency_cm-1": 152, "symmetry": "Ag", "kinetic_energy_and_motion": "Y 89%; stretches Y–Te"}, {"frequency_cm-1": 153, "symmetry": "B1g", "kinetic_energy_and_motion": "Te 95%; stretches Te–Te"}, {"frequency_cm-1": 162, "symmetry": "B3g", "kinetic_energy_and_motion": "Te 99%; stretches Te–Te"}], "optical_modes_by_where_symmetry_allows_them": {"Raman": "4Ag + 4B1g + 4B3g", "infrared": "3B1u + 3B2u + 3B3u"}}, "structure": {"cell": {"a": 4.271, "b": 25.746, "c": 4.363}, "sites": [["Y", "4c", 0, 0.1702, 0.25], ["Te", "4c", 0, 0.2942, 0.25], ["Te", "4c", 0, 0.5726, 0.25], ["Te", "4c", 0, 0.9272, 0.25]], "relaxed_in": "r²SCAN+rVV10", "starting_structure": "a calculated one from the Materials Project"}, "ground_state": {"method": "r²SCAN+rVV10", "program": "dft", "energy_above_hull_meV_per_atom": 0, "magnetic_order": "none"}, "notes_on_the_results": {"notes": ["In r²SCAN+rVV10 the crystal has no gap, so any laser would be in resonance.", "A separate calculation of its harmonic spectrum, by frozen waves, found no imaginary mode at its own wavevectors."]}, "run_times": {"this_property": ["r²SCAN+rVV10 finite-difference Γ-point phonons with their ground state (8 atoms, 480 k-points): 8.1 min on 16 vCPUs (Intel Xeon)."]}}